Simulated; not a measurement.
{"formula": "Ba2YTaO6", "space_group": "Fm-3m", "property": "point defect", "of": {"defect": "Ta vacancy"}, "method": {"name": "r²SCAN supercell at one k-point, searched from several starting structures in PBEsol, corrected for its size, and set against HSE06's band edges", "program": "VASP 6.6.1, with our DFT code for the band edges and the permittivity, and pydefect 0.10.1 for the correction"}, "notes": ["The remaining notes are on the crystal's structure and ground state.", "In a wide-gap oxide of Ti, V, Nb, Ta, Mo or W, the gap in r²SCAN is typically 0 to 15% below the measured edge of absorption, by our tests."], "caution": "Some of these results are doubtful; see the notes after them.", "structure": {"cell": {"a": 8.458}, "sites": [["Ba", "8c", 0.25, 0.25, 0.25], ["Y", "4a", 0, 0, 0], ["Ta", "4b", 0.5, 0.5, 0.5], ["O", "24e", 0.2643, 0, 0]], "relaxed_in": "r²SCAN", "starting_structure": "a calculated one from the Materials Project"}, "values": {"host_band_gap_eV": 4.96, "stable_charges": null, "transition_levels": [{"charges": "+3/+2", "above_valence_band_eV": 1.24, "below_conduction_band_eV": 3.72}, {"charges": "+2/-1", "above_valence_band_eV": 1.51, "below_conduction_band_eV": 3.45}, {"charges": "-1/-3", "above_valence_band_eV": null, "below_conduction_band_eV": null}, {"charges": "-3/-4", "above_valence_band_eV": null, "below_conduction_band_eV": null}, {"charges": "-4/-5", "above_valence_band_eV": 2.13, "below_conduction_band_eV": 2.83}], "formation_energy_with_fermi_level_at_valence_band_top_eV": {"+3": 2.38, "+2": 3.63, "+1": 5.24, "0": 6.75, "-1": 8.16, "-2": 10.43, "-3": null, "-4": 14.21, "-5": 16.34}, "formation_energy_with_fermi_level_in_mid_gap_eV": 3.94, "growth_for_these_energies": {"favours_the_defect": "most", "chemical_potentials_from_elements_at_0_K_eV": {"Ta": -11.18}, "in_equilibrium_with": ["O₂ gas at 1000 K and 1 bar", "solid BaO from the Materials Project", "solid BaY₂O₄ from the Materials Project"]}, "opposite_growth": {"chemical_potentials_from_elements_at_0_K_eV": {"Ta": 0.0}, "in_equilibrium_with": ["elemental Ta"], "adds_to_formation_energy_eV": 11.18}, "unpaired_electrons": {"+3": 2, "+2": 1, "-1": 0, "-3": 0, "-4": 1, "-5": 0}, "capture_of_a_carrier": {"charge_before": -1, "captures": "electron", "zero_phonon_line_eV": 2.7, "relaxation_energy_eV": 2.89, "mean_phonon_energy_meV": 36, "huang_rhys_factor": 80.2, "classical_barrier_to_nonradiative_capture_eV": 0.0, "emission_peak_if_radiative_eV": null, "emission_width_at_300_K_eV": null}}, "ground_state": {"method": "r²SCAN", "program": "our DFT code", "energy_above_hull_meV_per_atom": 0, "magnetic_order": "none"}, "notes_on_the_results": {"notes": ["The perfect crystal gains by a distortion that a defect or a carrier set off in another calculation, so it is probably unstable at 0 K, and these numbers are for the undistorted form.", "Charges from +3 to −5 were calculated, in a supercell of 60 atoms whose images lie 10.4 Å apart. There, at one mean-value k-point, away from Γ, VASP relaxed 64 defect structures with PBEsol, and then, with r²SCAN, the best at each charge that the defect held. A relaxation stops, often at its first step in the second functional, once it is predicted to gain under 4 meV more in the first or 8 meV in the second, and that gain is counted. One that runs out of steps may have up to 50 meV left. The size correction (after Kumagai and Oba) uses a static permittivity of 44.", "Aligned by the mean electrostatic potential, HSE06's valence-band top lies 0.72 eV below r²SCAN's, and its conduction-band bottom 0.28 eV above r²SCAN's, whose gap is 3.96 eV with the supercell's settings. These values leave out spin–orbit coupling, which narrows the ground state's gap by 0.07 eV. Unless it is said below, a deep level stays put while those edges move, so its depth changes by that edge's shift.", "The level (+2/−1) takes more than one electron at once, but there the charge +1 lies 0.10 eV higher and 0 lies 0.10 eV higher, so near that a negative U isn't shown.", "At a charge of −5, its 6 nearest O (at first 1.99 Å away) move about 0.25 Å outwards. At a charge of −4, with one unpaired electron and 65% of the atoms' spin on four O, its 6 nearest O (at first 1.99 Å away) move about 0.25 Å outwards. At a charge of −1, one O atom nearby moves 1.7 Å, and then has 2 O at 1.47 Å. At a charge of +2, with one unpaired electron and 75% of the atoms' spin on two O, one O atom nearby moves 1.7 Å, and then has 2 O at 1.45 Å, while one other O atom moves 1.0 Å, and 5 atoms have between them formed 3 O–O bonds of 1.39 to 1.45 Å. At a charge of +3, with two unpaired electrons and 78% of the atoms' spin on three O, one O atom nearby moves 1.7 Å, and then has 2 O at 1.43 Å, while one other O atom moves 1.3 Å, and 5 atoms have between them formed 3 O–O bonds of 1.36 to 1.44 Å.", "At a charge of +1 it or the atoms near it can rearrange, but the best such structure that was found misses being stable by 0.10 eV where it comes nearest: one O atom nearby moves 1.6 Å towards the site, and then has 2 O at 1.47 Å, while 2 other O atoms move 0.8 Å, and 5 atoms have between them formed 3 O–O bonds of 1.47 to 1.50 Å.", "At a charge of −1 the defect can capture an electron from the conduction-band bottom, which frees 2.70 eV. The atoms then move, by 10.7 amu^½ Å in mass-weighted distance, and give 2.89 eV to phonons, which is more than that, so it gives off no light. Of that relaxation, 0.28 eV is the correction for the cell's size, mostly for the ions' polarisation beyond it. The motion and its forces are only those within the cell. By the forces that set off that motion, the phonons' mean energy is 36 meV, and so the Huang–Rhys factor is 80. The two states' parabolas cross 0.00 eV up, which is the classical barrier to capture without light. Any error in HSE06's gap passes into these energies. This capture is at the level (−1/−2), 2.26 eV above the valence-band top and 2.70 eV below the conduction-band bottom. That isn't among the levels above, since the state at a charge of −2 misses being stable by 0.25 eV where it comes nearest. In that state, with one unpaired electron and 78% of the atoms' spin on two O, one O atom nearby moves 1.0 Å, and then has 1 O at 1.37 Å, while one other O atom moves 0.6 Å. Stiff modes rule the phonons' mean energy, so the Huang–Rhys factor is a lower bound. In our tests in GaN, this method's emission peaks were 0.15 to 0.9 eV too low.", "At a charge of −3 or above, the vacancy's holes can bond the anions around it in many ways. So further starting structures brought those anions together, or moved one towards the empty site. The most promising new structures, if any, were also relaxed in r²SCAN, and count where it finds them clearly lower. A still lower one isn't ruled out. At a charge of −5 the correction for the cell's size is 2.8 eV. It takes the charge as a point, and hasn't been tested here at so high a charge, so what rests on that state is less sure than usual. Not every starting structure settled in the search for a distortion that traps a hole at a charge of −5, so a lower state at a charge of −4 may have been missed.", "These further numbers aren't settled. At a charge of −4 the search for a trapped hole found one that is bound by 2.33 eV, but without the hole that structure relaxes in PBEsol to 0.42 eV below the counted one at −5. The distortion that traps the hole costs 0.49 eV, so that its light would peak at 2.14 eV.", "The closed shell at a charge of −3 came out unstable beside a stable open one, from whose structure it wasn't started. So a lower form or spin of it may have been missed, and its energy and levels aren't settled.", "These numbers aren't settled, and are only for information. The charges that came out stable are +3, +2, −1, −4 and −5. With the Fermi level at the valence-band top, the formation energy came out at 12.43 eV at a charge of −3. Counted from the valence-band top, the runs put the level (−1/−4) at 2.02 eV.", "O₂ is taken as no richer than at 1000 K and 1 bar, and all else is at 0 K. With the Fermi level less than 1.69 eV below the conduction-band bottom its energy is below zero, so it would form until it had pushed the Fermi level back.", "The size correction reaches 2.8 eV, so the energy at a charge of −4 and −5 is less sure. Its structure at a charge of −3 isn't described here, and may differ by bonds that are broken or made. Each charge's spin was chosen at a k-point that splits degenerate levels, and in PBEsol unless another came close there, so a higher one may be the true one. Only the nearest neighbours are listed, so longer bonds may be left out. In such a compound of Ta, HSE06's gap may be too wide as well as too narrow, and the levels' depths err with it. The edges' error also passes into the formation energies of charged states, and of those with a shallow or localised carrier.", "Another form of this crystal is 1 meV per atom lower, so this one may be unstable to a distortion that this supercell can't hold."], "on_the_method": {"known_error": "This sort of defect wasn't checked systematically, but donors' levels deeper than 0.1 eV were 0.4 eV from measured ones on average, and anion vacancies' 0.6 eV; formation energies were 0.5 eV off for Schottky and Frenkel pairs, nearly all in halides, and a like calculation of neutral oxygen vacancies was 0.8 eV off."}}, "run_times": {"this_property": ["Our DFT code, HSE06 single point (10 atoms, 4×4×4 k-mesh): 15 s on 16 vCPUs (AMD EPYC).", "Our DFT code, r²SCAN single point with band energies (10 atoms, 5×5×5 k-mesh, bands at 4 k-points): 6 s on 4 vCPUs (AMD EPYC).", "Our DFT code, r²SCAN DFPT Γ-point phonons, permittivity and Born charges with their ground state (10 atoms, 4×4×4 k-mesh, further k-points of its own for the field's response): 40 s on 4 vCPUs (Intel Xeon).", "pydefect, finite-size charge corrections, 80 runs: 1 to 3 s each on 4 vCPUs, summing to 2.9 min.", "Its runs, timed or not, include those on the perfect crystal, and any on an element, but not those behind its hull of competing phases."]}}